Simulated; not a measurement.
{"formula": "MnSn2I6", "space_group": "P-31m", "property": "lattice thermal conductivity", "of": {"temperature_K": 600}, "method": {"name": "the phonons' Boltzmann equation with three-phonon, four-phonon and isotope scattering but none by spins, and wave-like tunnelling between branches, on forces from r²SCAN+U+rVV10", "program": "The DFT code, phono3py 4.13 and FourPhonon 1.3, with our own scripts for the force constants", "known_error": "In our tests near 300 K, some in PBEsol, crystals that were too anharmonic for this method or had imaginary modes came out at 0.3 to 4 times the measured value."}, "notes": ["The crystal is taken as perfectly ordered, and any mixing of its elements on one kind of site, as in a solid solution, would usually lower the conductivity, and greatly if their masses differ widely.", "Wavevectors q are in the reciprocal axes of the conventional cell.", "The values leave out spin–orbit coupling.", "The remaining notes are on the crystal's structure and ground state.", "In our tests on five chlorides and bromides, the gap in r²SCAN with a U was up to 1.5 eV too narrow.", "With spin–orbit coupling a gap in r²SCAN+U+rVV10 is usually too narrow, so it needn't be nearer the real one than the gap without.", "r²SCAN+U+rVV10 can choose the wrong magnetic order, or give one to a crystal that really has none."], "caution": "Some of these results are doubtful; see the notes after them.", "values": {"conductivity_W_per_m_K": null}, "structure": {"cell": {"a": 7.619, "c": 6.951}, "sites": [["Mn", "1a", 0, 0, 0], ["Sn", "2c", "1/3", "2/3", 0], ["I", "6k", 0.3101, 0, 0.2536]], "relaxed_in": "r²SCAN+U+rVV10 (U = 1.7 eV on Mn)", "starting_structure": "a calculated one from the Alexandria database"}, "ground_state": {"method": "r²SCAN+U+rVV10", "program": "dft", "energy_above_hull_meV_per_atom": 10, "magnetic_order": "antiferromagnetic"}, "notes_on_the_results": {"notes": ["The conductivity isn't settled, since in displacements as large as thermal motion's at 600 K the cubic forces are 36.4% of the harmonic ones, and we trust force constants of the lattice at rest only up to 30%. The fitted force constants give no imaginary phonon.", "Its phonons' widths are on average 22.3% of their frequencies, counting none as over 100%, where we trust this perturbation theory only up to 8%. Much of the heat would pass by tunnelling between modes, which this method overestimates in a crystal of weakly bound layers, chains or molecules. The solution itself came to 0.41 W/(m K), as a mean over directions. That and the figures below may be far off, and count as no values. In our tests, crystals that were too anharmonic mostly came out at 0.4 to 0.9 times their measured conductivities, but CuI at 4 times. The force constants were fitted to the forces in 52 randomly displaced supercells, with Born charges found by perturbation theory with PBEsol+U, on the crystal as relaxed in that, with a U of 3.9 eV on Mn.", "By direction, the solution came to 0.50 W/(m K) in the plane of a and b, and 0.22 along c. The lowest isn't settled, since much of it is tunnelling between modes, which this method overestimates across weakly bound layers or chains.", "The forces are those of the antiferromagnetic state that was calculated, at 0 K. Its spins then have less symmetry than the crystal, so the fit averages the force constants over their domains, and misses the harmonic forces by 1.7%. Heat that the spins carry is left out, and so is their scattering of phonons. That scattering would lower the lattice's part, above all where the spins are disordered. In our test at 300 K, MnF₂, MnO and MnTe, and NiO and Fe₂O₃ with a U, came out at 0.7 to 1.4 times their measured conductivities, but Cr₂O₃ at 3.4 times.", "The heat capacity is 1.06 MJ/(m³ K). In displacements as large as classical thermal motion's, the cubic forces are 36% of the harmonic ones. The strongest bonds set that figure, which says little of a loosely held atom. Over all the modes, most of which carry little heat, the phonons' widths are on average 22.3% of their frequencies. Four-phonon collisions make 23% of the scattering of those that carry the heat.", "Half of the heat is carried by phonons below 23 cm⁻¹, and nine tenths below 58, in a spectrum that reaches 166. Half is carried by free paths of over 5.8 nm, in modes that hold 1.8% of the heat capacity. Half is carried by phonons that are faster than 1.3 km/s, and half by those that live longer than 4.0 ps. These medians follow whichever modes still carry the heat, so more scattering can raise them.", "By frequency, in steps of 10 cm⁻¹ from zero, the shares of the heat are 16, 25, 23, 15, 9, 3, 2, 1, 1 and 1%, with 5% above 100. By branch, counted from the lowest at each wavevector, the first 6 carry 25, 23, 10, 22, 3 and 4%, and the other 21 together 14%.", "These are the 8 modes with the largest shares of the heat on this mesh of 1,331 wavevectors, each with its number of equivalent wavevectors, its frequency, speed and lifetime, and their joint share: branch 1 at q = (1/11, 0, 1/11), ×12, 8 cm⁻¹, 1.6 km/s, 24 ps, 4.0%; branch 2 at q = (1/11, 0, 1/11), ×12, 8 cm⁻¹, 1.4 km/s, 26 ps, 3.3%; branch 2 at q = (1/11, 0, 0), ×6, 7 cm⁻¹, 1.6 km/s, 26 ps, 2.4%; branch 3 at q = (1/11, 0, 1/11), ×12, 14 cm⁻¹, 2.3 km/s, 5.2 ps, 1.9%; branch 3 at q = (1/11, 0, 0), ×6, 12 cm⁻¹, 2.6 km/s, 6.6 ps, 1.7%; branch 4 at q = (2/11, 0, 1/11), ×12, 24 cm⁻¹, 2.3 km/s, 5.2 ps, 1.4%; branch 1 at q = (1/11, 0, 2/11), ×12, 10 cm⁻¹, 1.3 km/s, 15 ps, 1.4%; branch 4 at q = (1/11, 1/11, 0), ×6, 21 cm⁻¹, 2.5 km/s, 7.0 ps, 1.3%. The modes nearest Γ also stand for the longer waves that the mesh misses, so their shares, and those of the lowest frequencies, depend on the mesh. The four-phonon rates are sampled at random, so the lifetime and share of a mode that is scattered mostly that way can be far off.", "It would be 24% higher without four-phonon scattering, the same with one isotope of each element, and 1% lower by relaxation times, which treat every collision as resisting the flow. Tunnelling between modes gives 38% of it, or 0.15 W/(m K), which is left out of the shares of the heat above. Our own correction for the longest sound waves, which phono3py's mesh samples poorly, gives 5% of the conductivity. In grains of 100 nm, whose walls scatter every phonon, it is 0.38 W/(m K), or 93% as much. That includes 0.15 W/(m K) of tunnelling, which was calculated again with the walls' scattering added to the modes' widths. Of the heat in those grains, tunnelling aside, half is carried below 24 cm⁻¹ and nine tenths below 61, and the lowest three branches carry 55%. Tunnelling isn't calculated again for the mean values without four-phonon scattering and with one isotope of each element, but is held at 0.15 W/(m K).", "By the fitted force constants, the lowest optical mode at Γ is 10 cm⁻¹, moving the atoms mostly perpendicular to c, with 90% of its kinetic energy on I and 10% on Sn; and the lowest mode of the waves that double the cell, at A, is 16 cm⁻¹, moving the atoms mostly perpendicular to c, with 68% of its kinetic energy on I and 26% on Sn. Under 40 cm⁻¹ the fit can be off by tens of cm⁻¹, and can hide a weak instability. A mode can be low because its atoms are heavy, so these shares needn't show which atom is held most loosely.", "At 600 K its phonons are strongly damped. Heat then also shifts their frequencies, which is left out, and can change the value by a third or more.", "A separate calculation of its harmonic spectrum, by frozen waves, found no imaginary mode at its own wavevectors.", "The remaining notes are on the crystal's structure and ground state.", "The ground state's band edges weren't searched for again with spin–orbit coupling, so its gap with that may be too wide."]}, "run_times": {"this_property": ["Drawing of randomly displaced supercells: 1 s on 4 vCPUs (AMD EPYC).", "r²SCAN+U+rVV10 single point, 56 runs (spin-polarised): from 15 s (54 atoms, 2 k-points) to 2.6 min (90 atoms, 4 k-points) on 16 vCPUs, summing to 61 min.", "PBEsol+U single point (18 atoms, 18 k-points, spin-polarised): 22 s on 4 vCPUs (Intel Xeon).", "PBEsol+U relaxation, 2 runs (18 atoms, spin-polarised): 16 s (18 k-points, 7 steps) and 29 s (72 k-points, 2 steps) on 16 vCPUs.", "PBEsol+U single point with band energies, 3 runs (18 atoms, 72 k-points, spin-polarised): from 36 s (bands at 34 k-points) to 99 s (bands at 58 k-points) on 16 vCPUs (Intel Xeon), summing to 3.3 min.", "PBEsol+U DFPT permittivity and Born charges with their ground state (18 atoms, 24 k-points, further k-points of its own for the field's response, spin-polarised): 3.4 min on 16 vCPUs (Intel Xeon).", "phono3py and FourPhonon, phonon Boltzmann transport with three-phonon scattering and randomly sampled four-phonon processes, after a fit of force constants to given forces (9 atoms, 1,331 three-phonon q-points): 6.9 min on 16 vCPUs (AMD EPYC).", "Together these used 20 vCPU-hours."]}}